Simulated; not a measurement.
{"material": "amorphous Fe₆₉Ni₁₇P₁₄", "nominal_atomic_percent": {"Fe": 69.0, "Ni": 17.0, "P": 14.0}, "how_its_cells_were_made": "The learned potential PET-OMat-S 1.0 cooled 4 melts of about 100 atoms (starting temperature 1500 to 1700 K) at 17 to 19 K/ps, with its pressure corrected to DFT's, to 45% of their starting temperature, and then to 300 K in a few ps. VASP, in r²SCAN at one k-point, with collinear spin from a ferromagnetic start, then relaxed each glass's atoms and volume at 0 K. So fast a quench leaves more disorder than a real glass has, and the composition may really crystallise or unmix.", "cell": "Number 4 of 4. One cell's values scatter about the glass's.", "atoms_in_the_cell": {"Fe": 69, "Ni": 17, "P": 14}, "structure": {"method": "A learned potential's quench, relaxed in r²SCAN by VASP.", "cubic_cell_side_angstrom": 10.544, "positions_angstrom": {"Fe": [[10.3, 0.71, 8.93], [8.5, 10.05, 3.01], [3.54, 9.21, 7.11], [10.13, 0.57, 1.46], [0.98, 4.61, 5.41], [8.31, 7.86, 9.02], [8.64, 2.18, 5.74], [10.23, 9.23, 10.2], [6.92, 4.08, 5.12], [0.95, 4.98, 8.06], [4.86, 10.43, 4.48], [2.11, 10.39, 2.61], [5.87, 7.18, 2.84], [1.66, 0.44, 6.58], [7.13, 5.77, 7.39], [2.22, 8.38, 0.6], [4.88, 8.35, 0.43], [6.43, 1.44, 6.43], [9.93, 9.12, 7.39], [8.21, 10.28, 5.64], [3.86, 6.37, 1.33], [0.41, 2.71, 7.46], [2.2, 1.34, 8.7], [0.54, 2.38, 4.92], [2.31, 6.01, 9.92], [2.7, 5.95, 3.34], [8.18, 6.27, 4.77], [0.61, 4.38, 2.87], [5.68, 2.75, 0.59], [4.05, 1.06, 6.72], [8.02, 10.01, 0.06], [1.35, 2.05, 2.41], [9.1, 3.59, 8.88], [10.39, 4.84, 0.13], [0.31, 10.54, 4.24], [1.66, 8.14, 3.56], [8.34, 5.39, 2.21], [5.03, 7.08, 7.27], [9.53, 7.14, 0.85], [0.29, 7.18, 9.23], [9.29, 4.44, 6.4], [6.84, 1.15, 4.0], [10.38, 6.41, 3.77], [10.53, 8.85, 2.12], [3.85, 5.08, 8.11], [5.1, 5.09, 3.77], [7.96, 10.27, 8.1], [7.96, 5.75, 10.09], [3.22, 1.94, 0.51], [7.49, 1.36, 1.61], [5.61, 6.42, 9.6], [5.89, 9.52, 6.43], [3.71, 10.16, 9.43], [2.75, 3.58, 3.83], [7.16, 7.74, 0.8], [4.87, 2.7, 4.75], [6.12, 9.76, 2.23], [2.76, 1.39, 4.51], [7.19, 1.78, 9.26], [4.48, 2.35, 8.83], [2.7, 3.08, 6.51], [10.17, 6.71, 6.47], [2.31, 6.94, 7.42], [4.74, 1.5, 2.51], [6.89, 8.72, 4.34], [1.21, 8.63, 6.02], [5.7, 0.41, 0.09], [4.06, 7.79, 5.01], [6.08, 5.24, 1.2]], "Ni": [[7.8, 3.65, 0.49], [4.18, 4.41, 10.35], [1.56, 9.32, 8.62], [0.71, 2.54, 10.44], [6.27, 4.14, 9.14], [7.8, 8.0, 6.61], [6.81, 3.42, 2.81], [3.9, 8.54, 2.7], [9.61, 3.02, 1.8], [5.2, 3.67, 6.86], [2.2, 4.21, 1.18], [1.16, 6.46, 1.5], [3.55, 5.28, 5.71], [1.57, 0.13, 0.22], [9.54, 8.47, 4.77], [6.06, 8.78, 8.83], [9.12, 3.97, 4.04]], "P": [[1.77, 6.64, 5.26], [9.09, 1.9, 10.45], [3.63, 7.82, 9.08], [9.18, 1.69, 3.47], [6.01, 6.54, 5.32], [10.01, 0.73, 6.65], [2.33, 3.6, 9.33], [9.35, 5.76, 8.34], [3.84, 10.25, 1.22], [7.35, 3.3, 7.37], [2.72, 9.75, 4.82], [5.62, 0.34, 8.31], [4.25, 3.88, 2.07], [8.46, 7.69, 2.87]]}}, "density": {"method": "The volume that VASP's r²SCAN gave after the learned potential's quench.", "known_error": "Against 31 measured amorphous metals it was 3% high on average, and its root-mean-square error in a change was 9%.", "g_per_cm3": 7.49}}